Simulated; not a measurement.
{"material": "amorphous SiO₂/largely crystalline HfO₂ with an oxide layer of 75% P and 25% Ti", "family": "dipole layers between amorphous silica and largely crystalline hafnia", "design": {"dopant": "P", "codopant": "Ti", "share": 25}, "added_cations_1e14_per_cm2": {"P": 5.44, "Ti": 1.81}, "method": "Learned potentials made this structure. NEP89 quenched the two films, and PET-MAD relaxed them, and then, with every mass set to 25 u, melted the middle of the stack at 5000 K, held it at 3200 K for 4.5 ps, cooled it to 1400 K in 9 ps and then to 100 K, and relaxed it. r²SCAN at 500 eV (PAW, Γ point, dipole correction) then relaxed it for up to 12 steps, towards 0.12 eV/Å. Atoms tagged 0 stayed where the potentials put them, and those tagged 2 moved as one body. The undoped stacks' and crystalline oxides' values were calculated beforehand in the DFT code, with the same PAW files. A threshold shift is the vacuum step of a blank, which is the same stack with a layer of HfO₂, less this stack's. Each film's order is measured by the strongest Bragg peak of its outermost 12 cations, which is 1 in a perfect crystal. With only that many atoms, even a glass has a sizeable peak by chance. They are mostly atoms that are held during the melt, so either film can be less ordered nearer the layer. A cell counts only if a chain of bonds to oxygen joins the silica to the hafnia. By our own rule, a bond is within 1.25 times the sum of two covalent radii, or 3.1 Å for Ag, Cd, Hg, Tl, Pb, Bi and Po. This test wasn't applied to the blank's cells, or to those of the check against measurements. In trials with P alone, no chain of bonds joined the silica to the hafnia in 3 of 16 cells. The shift of such a cell is that of two separate faces with the oxide between them, and not of a bonded gate stack.", "check_against_measurements": "This method missed its check: for six elements, differences between mean shifts were 0.32 V off, where 0.25 was allowed and predicting no change gives 0.44. That supports a large change's direction, and not its size. The other quantities are unchecked. No measured shift was compared for P. Measured with Ti alone, in other stacks: about +0.25 V for 1 nm of its oxide (Maeng et al., Applied Physics Letters 96, 082905, 2010).", "limits": "There is no silicon channel, gate metal or fixed charge, and the layer was put at the interface by hand. The potentials have no explicit long-range electrostatics. PET-MAD's energies favour large dipoles more than r²SCAN's do, so it probably exaggerates differences between layers. The slab's free faces can set its gap. The melt's height is fixed by an assumed volume for each oxide, which the added thickness mostly repeats.", "zero_of_the_shifts": "The blank only adds HfO₂ to HfO₂, which should shift nothing, yet its vacuum step lies 0.26 ± 0.05 V from that of the stack with no layer, for an unknown cause. So the zero of these shifts is unsure by about that much, and those from the blank were mostly more negative than the measured ones.", "threshold_shift_of_all_cells_V": {"mean": -0.419, "standard_error": 0.09, "cells": 112, "mean_from_the_stack_with_no_layer": -0.178}, "r2SCAN": {"vacuum_step_hafnia_less_silica_eV": -1.85, "slab_gap_eV": 3.18, "highest_filled_state_shares": {"O": 0.94, "Si": 0.0, "Hf": 0.01, "P": 0.05, "Ti": 0.0}, "lowest_empty_state_shares": {"O": 0.2, "Si": 0.0, "Hf": 0.05, "P": 0.0, "Ti": 0.75}, "threshold_shift_V": 0.56, "largest_force_left_eV_per_angstrom": 0.094, "dopants": {"P": {"effective_coordination_number": 3.94, "oxygen_bond_angstrom": 1.535, "share_of_its_oxygens_on_Si": 0.09, "share_of_its_oxygens_on_Hf": 0.64}, "Ti": {"effective_coordination_number": 4.41, "oxygen_bond_angstrom": 1.864, "share_of_its_oxygens_on_Si": 0.0, "share_of_its_oxygens_on_Hf": 0.67}}, "strongest_Bragg_peak_of_the_outermost": {"Hf": 1.0, "Si": 0.54}, "fewest_bonds_to_cut_to_part_the_films": 4, "Si_O_Si_bridges": 47, "oxygens_on_one_Si": 2, "O_O_bonds": 0}, "structure_from_the_learned_potentials": {"cell_angstrom": [10.5, 10.5, 30.0], "elements": "O O O Si O Si Si Si Si O O O Si O O Si O O Si O Si O O Si O Si O Si O Si O O O O O Si O O Si O Si O O O O O O Si O O O O O O O Si O Si Si Si Si O Si O O O O O Si O O O O Hf O Hf Hf O O O O O O O O O Hf Hf O O O Hf O Hf O O O O Hf O Hf O O O Hf O Hf Hf O O O O Hf Hf Hf O Hf Hf O Hf O O O Hf Hf Hf O O O Hf O Hf O O O O O O O O Hf O O O O P O P O O O O O P P O Ti O O O P O O O O Ti P O O O O", "tags": "101001111001011111000011000010001111110101010010000100011110101101010100221221221222211121211122222122112111212212211112111122121221112121111222111111111111111111111111111", "positions_angstrom": [[2.914, 5.341, 10.183], [8.64, 5.703, 7.548], [2.448, 9.82, 9.102], [5.654, 4.928, 6.738], [6.681, 10.021, 8.848], [5.912, 0.916, 9.124], [0.322, 4.546, 11.852], [2.609, 6.443, 11.377], [1.636, 4.836, 9.258], [6.353, 4.644, 8.185], [8.553, 8.902, 7.43], [0.783, 3.002, 12.247], [1.719, 0.686, 8.529], [8.234, 1.198, 11.99], [6.659, 5.97, 11.044], [9.261, 0.031, 11.547], [4.608, 0.546, 10.048], [0.282, 0.491, 11.775], [2.967, 1.622, 5.96], [2.766, 3.223, 5.649], [8.082, 9.222, 8.927], [2.188, 3.916, 8.018], [7.527, 7.815, 9.556], [1.322, 1.69, 11.422], [8.873, 7.211, 5.401], [7.969, 4.474, 8.395], [9.904, 9.843, 5.389], [2.728, 4.519, 6.603], [9.259, 5.062, 12.111], [0.227, 0.651, 5.93], [0.451, 7.987, 6.77], [4.494, 1.259, 5.467], [7.068, 3.583, 12.053], [9.06, 9.95, 10.02], [8.361, 4.376, 9.902], [3.126, 8.335, 9.314], [1.362, 1.662, 9.775], [6.101, 8.315, 11.787], [8.563, 2.838, 6.007], [2.849, 1.394, 11.891], [8.208, 5.837, 5.977], [6.768, 1.948, 10.023], [2.876, 1.287, 7.554], [5.55, 1.379, 12.296], [8.455, 3.114, 7.621], [5.592, 3.574, 5.873], [1.357, 5.797, 12.166], [9.53, 8.482, 6.216], [0.432, 0.506, 7.546], [6.58, 5.996, 5.93], [1.726, 0.815, 5.268], [2.254, 7.812, 10.584], [4.114, 5.325, 6.864], [0.811, 6.047, 8.557], [7.326, 1.817, 5.592], [6.206, 7.445, 10.419], [4.028, 9.672, 12.39], [4.253, 0.627, 11.66], [4.753, 8.253, 12.673], [1.43, 6.865, 7.305], [6.886, 2.039, 11.644], [1.761, 5.754, 6.154], [7.811, 4.834, 11.34], [0.507, 4.27, 10.232], [8.563, 4.352, 5.321], [3.835, 6.926, 12.366], [5.712, 1.647, 7.705], [4.738, 7.844, 9.65], [5.797, 2.002, 6.134], [8.991, 9.331, 12.629], [2.737, 7.598, 7.935], [9.898, 2.016, 5.626], [8.135, 3.02, 22.919], [9.609, 10.019, 24.303], [2.12, 5.11, 16.031], [9.61, 3.019, 24.303], [1.771, 8.269, 23.2], [4.434, 8.246, 20.259], [0.404, 4.767, 24.671], [2.884, 6.519, 22.916], [6.481, 4.126, 16.825], [5.605, 6.521, 22.722], [8.463, 1.27, 24.732], [3.212, 4.769, 24.73], [8.133, 6.522, 22.92], [7.403, 7.845, 18.84], [2.602, 2.966, 20.44], [9.428, 7.544, 18.011], [0.404, 8.27, 24.674], [5.659, 6.277, 19.43], [5.604, 10.019, 22.722], [4.866, 10.304, 20.685], [1.806, 5.025, 20.956], [7.377, 6.483, 20.477], [0.358, 3.018, 22.715], [5.653, 1.269, 24.679], [2.887, 3.019, 22.915], [8.464, 8.271, 24.732], [4.358, 3.018, 24.306], [1.6, 1.315, 21.114], [7.022, 1.27, 23.207], [3.211, 1.27, 24.729], [8.336, 6.342, 16.978], [1.62, 8.207, 21.096], [7.023, 4.77, 23.206], [2.572, 0.509, 17.067], [0.403, 6.631, 20.59], [0.568, 10.094, 20.559], [0.355, 10.018, 22.716], [0.166, 7.275, 16.318], [0.356, 6.52, 22.717], [8.465, 4.772, 24.731], [7.984, 9.788, 19.87], [7.02, 8.271, 23.209], [1.774, 4.768, 23.2], [9.155, 6.013, 19.791], [9.247, 5.95, 15.324], [8.741, 0.371, 16.365], [4.227, 1.735, 20.755], [4.355, 10.019, 24.306], [7.1, 8.4, 21.187], [10.258, 1.429, 17.043], [6.947, 4.648, 21.153], [3.803, 6.215, 20.357], [1.772, 1.27, 23.2], [9.609, 6.52, 24.303], [4.266, 4.235, 20.51], [5.653, 4.768, 24.676], [7.301, 1.74, 16.879], [4.356, 6.518, 24.306], [5.608, 3.018, 22.722], [2.054, 6.846, 17.058], [0.79, 6.898, 18.684], [10.26, 4.398, 16.489], [3.211, 8.269, 24.728], [3.201, 6.139, 18.576], [0.404, 1.27, 24.671], [9.417, 0.554, 20.252], [9.661, 8.482, 20.197], [6.702, 1.012, 20.949], [5.94, 2.964, 20.441], [2.883, 10.02, 22.916], [8.132, 10.02, 22.919], [5.652, 8.269, 24.681], [7.491, 3.244, 18.958], [4.888, 7.319, 15.492], [9.986, 9.857, 14.966], [6.664, 2.845, 17.738], [1.908, 2.832, 18.612], [5.536, 7.96, 16.717], [5.324, 8.077, 14.214], [3.392, 7.32, 15.516], [7.642, 9.948, 14.774], [6.225, 4.473, 15.267], [2.491, 9.934, 18.181], [8.738, 9.583, 17.811], [1.414, 1.977, 17.094], [3.171, 10.407, 19.454], [8.744, 7.671, 14.341], [1.487, 2.83, 15.431], [0.943, 4.276, 15.513], [5.33, 2.474, 18.39], [0.315, 4.832, 14.224], [7.584, 4.895, 14.716], [5.975, 9.884, 19.044], [5.553, 8.054, 18.628], [8.84, 9.179, 14.176], [3.083, 8.634, 17.686], [1.003, 9.783, 18.551], [5.4, 5.851, 15.431], [5.433, 3.471, 14.58]]}, "structure_after_r2SCAN": {"cell_angstrom": [10.5, 10.5, 30.0], "elements": "O O O Si O Si Si Si Si O O O Si O O Si O O Si O Si O O Si O Si O Si O Si O O O O O Si O O Si O Si O O O O O O Si O O O O O O O Si O Si Si Si Si O Si O O O O O Si O O O O Hf O Hf Hf O O O O O O O O O Hf Hf O O O Hf O Hf O O O O Hf O Hf O O O Hf O Hf Hf O O O O Hf Hf Hf O Hf Hf O Hf O O O Hf Hf Hf O O O Hf O Hf O O O O O O O O Hf O O O O P O P O O O O O P P O Ti O O O P O O O O Ti P O O O O", "tags": "101001111001011111000011000010001111110101010010000100011110101101010100221221221222211121211122222122112111212212211112111122121221112121111222111111111111111111111111111", "positions_angstrom": [[2.876, 5.314, 10.183], [8.64, 5.703, 7.548], [2.433, 9.82, 9.114], [5.654, 4.928, 6.738], [6.681, 10.021, 8.848], [5.903, 0.906, 9.111], [0.287, 4.526, 11.933], [2.553, 6.417, 11.354], [1.594, 4.814, 9.265], [6.353, 4.644, 8.185], [8.553, 8.902, 7.43], [0.771, 2.956, 12.222], [1.719, 0.686, 8.529], [8.255, 1.165, 11.962], [6.619, 5.939, 11.016], [9.28, -0.003, 11.51], [4.594, 0.536, 10.025], [0.299, 0.437, 11.778], [2.967, 1.622, 5.96], [2.766, 3.223, 5.649], [8.082, 9.222, 8.927], [2.188, 3.916, 8.018], [7.514, 7.837, 9.603], [1.326, 1.654, 11.414], [8.873, 7.211, 5.401], [7.969, 4.474, 8.395], [9.904, 9.843, 5.389], [2.728, 4.519, 6.603], [9.184, 5.062, 12.13], [0.227, 0.651, 5.93], [0.451, 7.987, 6.77], [4.494, 1.259, 5.467], [7.037, 3.538, 12.014], [9.09, 9.961, 9.975], [8.359, 4.358, 9.899], [3.108, 8.332, 9.319], [1.347, 1.656, 9.772], [6.074, 8.242, 11.862], [8.563, 2.838, 6.007], [2.858, 1.38, 11.878], [8.208, 5.837, 5.977], [6.774, 1.925, 10.003], [2.876, 1.287, 7.554], [5.58, 1.286, 12.27], [8.455, 3.114, 7.621], [5.592, 3.574, 5.873], [1.319, 5.799, 12.19], [9.53, 8.482, 6.216], [0.432, 0.506, 7.546], [6.58, 5.996, 5.93], [1.726, 0.815, 5.268], [2.212, 7.792, 10.565], [4.114, 5.325, 6.864], [0.811, 6.047, 8.557], [7.326, 1.817, 5.592], [6.185, 7.44, 10.444], [3.99, 9.634, 12.344], [4.251, 0.595, 11.636], [4.671, 8.206, 12.662], [1.43, 6.865, 7.305], [6.892, 1.988, 11.616], [1.761, 5.754, 6.154], [7.766, 4.807, 11.316], [0.471, 4.3, 10.281], [8.563, 4.352, 5.321], [3.797, 6.873, 12.31], [5.712, 1.647, 7.705], [4.723, 7.865, 9.683], [5.797, 2.002, 6.134], [8.963, 9.239, 12.514], [2.737, 7.598, 7.935], [9.898, 2.016, 5.626], [7.55, 2.59, 22.734], [9.024, 9.589, 24.118], [1.777, 4.684, 15.993], [9.026, 2.589, 24.118], [1.187, 7.839, 23.015], [3.927, 7.851, 20.142], [-0.18, 4.337, 24.486], [2.3, 6.089, 22.731], [6.055, 3.867, 16.649], [5.021, 6.091, 22.537], [7.879, 0.84, 24.547], [2.628, 4.339, 24.545], [7.548, 6.092, 22.734], [6.944, 7.388, 18.674], [2.071, 2.555, 20.275], [8.992, 7.233, 17.79], [-0.181, 7.84, 24.489], [5.176, 5.87, 19.37], [5.02, 9.589, 22.537], [4.326, 9.901, 20.495], [1.277, 4.589, 20.795], [6.946, 6.05, 20.322], [-0.227, 2.588, 22.53], [5.068, 0.838, 24.494], [2.302, 2.589, 22.73], [7.879, 7.841, 24.547], [3.774, 2.588, 24.121], [1.062, 0.893, 20.927], [6.437, 0.84, 23.022], [2.626, 0.84, 24.544], [7.946, 6.108, 16.646], [1.084, 7.771, 20.921], [6.438, 4.34, 23.02], [2.017, 0.169, 16.914], [-0.085, 6.166, 20.369], [0.056, 9.668, 20.367], [-0.229, 9.588, 22.531], [-0.186, 6.952, 16.111], [-0.229, 6.09, 22.532], [7.88, 4.342, 24.546], [7.468, 9.358, 19.704], [6.435, 7.84, 23.024], [1.189, 4.337, 23.015], [8.69, 5.539, 19.612], [8.929, 5.708, 15.029], [8.243, 0.068, 16.226], [3.692, 1.333, 20.516], [3.771, 9.588, 24.121], [6.581, 7.964, 21.007], [9.744, 1.134, 16.904], [6.422, 4.228, 20.984], [3.316, 5.828, 20.301], [1.188, 0.839, 23.014], [9.024, 6.09, 24.118], [3.741, 3.835, 20.35], [5.068, 4.338, 24.491], [6.8, 1.446, 16.681], [3.771, 6.088, 24.121], [5.023, 2.588, 22.536], [1.653, 6.487, 16.902], [0.299, 6.48, 18.473], [9.851, 4.098, 16.183], [2.626, 7.839, 24.543], [2.746, 5.87, 18.503], [-0.181, 0.84, 24.486], [8.897, 0.12, 20.106], [9.148, 8.051, 19.983], [6.152, 0.602, 20.77], [5.408, 2.574, 20.239], [2.299, 9.589, 22.731], [7.548, 9.59, 22.734], [5.067, 7.839, 24.496], [6.986, 2.898, 18.784], [4.512, 6.956, 15.326], [9.643, 9.557, 14.969], [6.171, 2.553, 17.542], [1.387, 2.476, 18.446], [5.073, 7.418, 16.666], [5.009, 7.969, 14.264], [3.021, 6.865, 15.309], [7.342, 9.735, 14.485], [5.919, 4.154, 15.06], [1.935, 9.55, 17.976], [8.197, 9.244, 17.643], [0.914, 1.66, 16.908], [2.593, 9.962, 19.284], [8.445, 7.456, 14.064], [1.057, 2.486, 15.224], [0.613, 3.958, 15.323], [4.817, 2.189, 18.158], [0.156, 4.624, 14.012], [7.313, 4.526, 14.566], [5.466, 9.445, 18.89], [5.076, 7.59, 18.531], [8.594, 8.97, 14.0], [2.578, 8.307, 17.411], [0.449, 9.333, 18.332], [5.134, 5.565, 15.026], [5.152, 3.118, 14.392]]}, "notes_on_the_results": {"note": "This is one small cell. Its step scatters from cell to cell by 0.6 to 1.2 V, depending on the layer, so only the mean of many is a prediction. A state's shares are as the DFT code divides it among the atoms, and another division would give other shares. In 32 of the 112 cells in the mean, cutting 3 bonds or fewer would part the two films. The other 80 have a mean shift of −0.44 ± 0.11 V."}, "run_times": ["melt and quench of 2 cells with the learned potential PET-MAD, 64 runs (171 atoms): 2,286 to 6,537 s each on 4 vCPUs (AMD EPYC, Intel Xeon).", "r²SCAN relaxation, 127 runs (171 atoms): 95 to 1,172 s each on 16 vCPUs (AMD EPYC, Intel Xeon).", "HSE06 single point, 3 runs (171 atoms): 509 to 821 s each on 16 vCPUs (AMD EPYC, Intel Xeon)."]}